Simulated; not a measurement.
{"formula": "YNbN2", "space_group": "P6_3/mmc", "property": "lattice thermal conductivity", "of": {"temperature_K": 600}, "method": {"name": "the phonons' Boltzmann equation with three-phonon, four-phonon and isotope scattering but none by electrons, and wave-like tunnelling between branches, on forces from r²SCAN", "program": "The DFT code, phono3py 4.13 and FourPhonon 1.3, with our own scripts for the force constants", "known_error": "In our test of r²SCAN near 300 K on 44 crystals that are bonded in three dimensions, it lay typically 13% above single crystals' measured values and 50% above polycrystals', and one in ten was off by a factor of 2. None of those was a metal or a magnet, or held hydrogen."}, "notes": ["The conductivity is a mean over directions, for the perfect lattice as it is at 0 K, whether or not that survives to this temperature.", "The force constants were fitted to the forces in 78 randomly displaced supercells, without the long-range forces of Born charges, which need a gap.", "In r²SCAN the crystal has no gap, or one of under 0.1 eV. Heat that electrons carry, which is most of a good metal's, is left out, and so is their scattering of phonons. In our test, InAs, InSb and black phosphorus, whose calculated gaps are under 0.1 eV, came within 13% of their measured conductivities. Cu, TiC and θ-TaN came within 15% of the lattice's part in published calculations that have that scattering, but W was 4 times as high. Al was about 2 to 3.5 times as high as published even without it. TiN, HfN, TaC and NbC, which were checked for their high values, were 4 to 9 times as high as published lattice parts.", "The strongest bonds set the cubic forces' share, which says little of a loosely held atom.", "The carriers' medians are weighted by the heat that each mode carries, and that of the free path needn't be the product of the other two. These medians follow whichever modes still carry the heat, so more scattering can raise them.", "Branches are counted from the lowest at each wavevector.", "The phonons' mesh has 1,445 wavevectors, and a listed mode's share of the heat is that of all its equivalent wavevectors together. The modes nearest Γ also stand for the longer waves that the mesh misses, so their shares, and those of the lowest frequencies, depend on the mesh. The four-phonon rates are sampled at random, so the lifetime and share of a mode that is scattered mostly that way can be far off.", "The grains' walls are taken to scatter every phonon. The values by axis within one grain include tunnelling.", "The crystal is taken as perfectly ordered, and any mixing of its elements on one kind of site, as in a solid solution, would usually lower the conductivity, and greatly if their masses differ widely.", "The heat capacity and the diffusivity too are the vibrations' alone.", "The supercells' electrons are smeared by 0.2 eV, which weakens any anomaly that comes from the Fermi surface.", "Wavevectors q are in the reciprocal axes of the conventional cell."], "caution": "The crystal's structure or ground state is in some doubt; see the notes after the results.", "values": {"conductivity_W_per_m_K": 34, "conductivity_by_axis_W_per_m_K": {"a": 39, "b": 39, "c": 24}, "isotopically_pure_conductivity_W_per_m_K": 34, "conductivity_in_100_nm_grains_W_per_m_K": 20, "conductivity_by_axis_within_one_100_nm_grain_W_per_m_K": {"a": 24, "b": 24, "c": 13}, "frequency_below_which_heat_is_carried_in_100_nm_grains_cm-1": {"50%": 177, "90%": 227}, "percent_of_heat_by_the_lowest_three_branches_in_100_nm_grains": 32, "lattice_thermal_diffusivity_mm2_per_s": 11, "isochoric_heat_capacity_MJ_per_m3_K": 3.15, "heat_carriers": {"median_free_path_nm": 61, "median_speed_km_per_s": 3.5, "median_lifetime_ps": 17, "percent_of_heat_capacity_that_carries_half_the_heat": 3.4}, "frequency_below_which_heat_is_carried_cm-1": {"50%": 169, "90%": 217}, "percent_of_heat_by_frequency_cm-1": {"0 to 50": 4, "50 to 75": 10, "75 to 100": 4, "100 to 125": 7, "125 to 150": 11, "150 to 175": 17, "175 to 200": 25, "200 to 225": 15, "225 to 250": 4, "over 250": 3}, "percent_of_heat_by_branch": {"1": 7, "2": 10, "3": 17, "4": 14, "5": 14, "6": 10, "7 to 24": 28}, "modes_that_carry_the_most_heat": [{"branch": 3, "at": "q = (1/17, 0, 0)", "equivalent_wavevectors": 6, "frequency_cm-1": 56, "speed_km_per_s": 7.8, "lifetime_ps": 45, "percent_of_heat": 2.6}, {"branch": 2, "at": "q = (1/17, 0, 1/5)", "equivalent_wavevectors": 12, "frequency_cm-1": 45, "speed_km_per_s": 4.8, "lifetime_ps": 66, "percent_of_heat": 2.4}, {"branch": 5, "at": "q = (2/17, 1/17, 2/5)", "equivalent_wavevectors": 24, "frequency_cm-1": 164, "speed_km_per_s": 6.0, "lifetime_ps": 25, "percent_of_heat": 2.3}, {"branch": 3, "at": "q = (0, 0, 1/5)", "equivalent_wavevectors": 2, "frequency_cm-1": 51, "speed_km_per_s": 8.4, "lifetime_ps": 91, "percent_of_heat": 1.9}, {"branch": 5, "at": "q = (2/17, 1/17, 1/5)", "equivalent_wavevectors": 24, "frequency_cm-1": 148, "speed_km_per_s": 6.5, "lifetime_ps": 17, "percent_of_heat": 1.9}, {"branch": 5, "at": "q = (3/17, 0, 1/5)", "equivalent_wavevectors": 12, "frequency_cm-1": 164, "speed_km_per_s": 6.2, "lifetime_ps": 34, "percent_of_heat": 1.6}, {"branch": 3, "at": "q = (1/17, 0, 1/5)", "equivalent_wavevectors": 12, "frequency_cm-1": 75, "speed_km_per_s": 7.7, "lifetime_ps": 16, "percent_of_heat": 1.6}, {"branch": 6, "at": "q = (3/17, 1/17, 1/5)", "equivalent_wavevectors": 24, "frequency_cm-1": 188, "speed_km_per_s": 5.3, "lifetime_ps": 20, "percent_of_heat": 1.4}], "heat_capacity_weighted_anharmonic_linewidth_percent_of_frequency": 0.7, "cubic_forces_at_classical_thermal_displacements_percent_of_harmonic": 14, "four_phonon_percent_of_heat_carrying_phonons_scattering": 17, "tunnelling_percent_of_conductivity": 0}, "structure": {"cell": {"a": 3.188, "c": 11.062}, "sites": [["Y", "2a", 0, 0, 0], ["Nb", "2c", "1/3", "2/3", 0.25], ["N", "4f", "1/3", "2/3", 0.632]], "relaxed_in": "r²SCAN", "starting_structure": "a calculated one, made by putting other elements into a structure from the Materials Project or the Crystallography Open Database and relaxing it with the learned potential PET-OMat"}, "ground_state": {"method": "r²SCAN", "program": "dft", "energy_above_hull_meV_per_atom": 0, "magnetic_order": "none"}, "notes_on_the_results": {"notes": ["The conductivity would be 26% higher without four-phonon scattering, and 6% lower in the relaxation-time approximation.", "Our own correction for the longest sound waves, which phono3py's mesh samples poorly, gives 4% of the conductivity.", "By the fitted force constants, the lowest optical mode at Γ is 117 cm⁻¹, moving the atoms mostly perpendicular to c, with 94% of its kinetic energy on Y; and the lowest mode of the waves that double the cell, at A, is 70 cm⁻¹, moving the atoms mostly perpendicular to c, with 48% of its kinetic energy on Y, 40% on Nb and 11% on N. A mode can be low because its atoms are heavy, so these shares needn't show which atom is held most loosely.", "A separate calculation of its harmonic spectrum, by frozen waves, found no imaginary mode at its own wavevectors.", "The remaining notes are on the crystal's structure and ground state.", "In r²SCAN, a gap as narrow as this crystal's is often half the real one, or less."]}, "run_times": {"this_property": ["Drawing of randomly displaced supercells: 1 s on 4 vCPUs (AMD EPYC).", "r²SCAN single point, 82 runs: from 10 s (24 atoms, 72 k-points) to 41 s (40 atoms, 84 k-points) on 16 vCPUs (AMD EPYC), summing to 26 min.", "phono3py and FourPhonon, phonon Boltzmann transport with three-phonon scattering and randomly sampled four-phonon processes, after a fit of force constants to given forces (8 atoms, 1,445 three-phonon q-points): 4.2 min on 16 vCPUs (AMD EPYC).", "Together these used 8.0 vCPU-hours."]}}